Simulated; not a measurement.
{"material": "amorphous Ge₅Te₅₂S₄₃", "nominal_atomic_percent": {"Ge": 5.0, "S": 43.0, "Te": 52.0}, "how_its_cells_were_made": "A learned potential (a NEP) cooled 6 melts of about 100 atoms (starting temperature 1200 K) at 0.7 K/ps, under 0.3 GPa, and another, PET-MAD, annealed them. VASP, in r²SCAN+rVV10 without spin, then relaxed each glass's atoms and volume at 0 K. The melts were cooled under a load, which was chosen to bring six trial glasses near their measured densities. So fast a quench leaves more disorder than a real glass has, and the composition may really crystallise or unmix.", "cell": "Number 5 of 6. One cell's values scatter about the glass's.", "atoms_in_the_cell": {"Ge": 5, "S": 43, "Te": 52}, "structure": {"method": "A learned potential's quench, last relaxed in r²SCAN+rVV10 by our DFT code.", "cubic_cell_side_angstrom": 14.752, "positions_angstrom": {"Ge": [[8.93, 13.03, 7.11], [11.98, 9.26, 3.77], [9.9, 11.32, 9.86], [11.48, 14.22, 5.23], [11.21, 12.34, 2.26]], "S": [[8.47, 0.25, 6.16], [4.42, 9.7, 4.4], [2.13, 14.69, 5.62], [12.96, 2.29, 1.81], [13.6, 14.22, 5.86], [0.51, 1.28, 8.75], [12.9, 11.26, 3.23], [7.11, 6.37, 4.8], [12.64, 7.39, 0.84], [5.64, 0.86, 4.73], [12.8, 7.49, 9.33], [6.26, 2.84, 5.51], [7.4, 6.38, 0.94], [8.8, 10.55, 11.71], [13.33, 12.85, 8.86], [6.03, 2.64, 7.46], [1.39, 0.62, 0.72], [11.07, 6.09, 0.49], [9.13, 13.37, 9.3], [1.57, 4.81, 4.02], [10.0, 9.27, 2.66], [10.72, 12.27, 5.98], [11.59, 7.94, 12.42], [11.48, 12.77, 0.11], [11.19, 8.13, 10.4], [9.33, 11.22, 2.8], [3.67, 5.36, 7.2], [2.5, 0.57, 12.35], [12.21, 8.61, 5.8], [13.58, 2.1, 7.83], [13.0, 7.47, 2.85], [6.84, 10.7, 11.04], [11.12, 14.44, 3.05], [14.72, 5.48, 7.31], [10.39, 1.02, 6.4], [1.65, 1.77, 13.75], [9.12, 4.07, 7.44], [5.26, 14.54, 6.32], [7.49, 11.34, 6.87], [6.68, 1.25, 1.36], [5.48, 4.79, 10.32], [7.68, 14.37, 12.83], [6.28, 9.74, 0.57]], "Te": [[3.23, 11.75, 3.9], [11.51, 10.23, 13.58], [5.44, 0.83, 10.13], [1.62, 5.79, 10.62], [6.42, 8.14, 2.37], [13.92, 14.09, 0.41], [4.25, 0.7, 1.34], [9.28, 4.94, 11.42], [3.59, 3.43, 4.5], [3.38, 3.69, 10.37], [2.44, 10.96, 7.74], [5.73, 8.45, 7.95], [2.78, 7.92, 4.39], [9.83, 2.93, 9.52], [3.74, 3.42, 0.59], [4.43, 12.19, 13.37], [14.31, 10.13, 13.91], [5.88, 5.48, 7.84], [1.47, 10.87, 1.77], [10.74, 0.9, 12.15], [0.1, 12.63, 12.99], [11.03, 5.24, 6.46], [13.32, 1.96, 11.76], [12.3, 11.85, 10.84], [13.03, 4.35, 8.71], [0.81, 11.18, 5.56], [9.25, 3.29, 3.1], [5.1, 12.99, 9.28], [0.14, 3.62, 5.62], [7.82, 3.42, 13.15], [14.65, 9.14, 9.04], [4.36, 6.14, 13.88], [0.28, 0.61, 4.23], [11.96, 3.35, 3.84], [5.06, 0.47, 12.87], [2.57, 1.49, 7.49], [4.5, 9.2, 13.71], [12.98, 4.32, 13.06], [7.33, 13.83, 2.06], [9.14, 7.25, 14.26], [5.23, 4.54, 2.64], [3.02, 8.11, 7.67], [7.68, 12.59, 14.28], [9.09, 9.77, 7.83], [14.34, 3.9, 0.65], [2.59, 8.36, 1.6], [13.11, 10.79, 7.41], [9.97, 2.27, 14.44], [9.28, 5.93, 4.09], [1.66, 6.12, 13.35], [3.09, 12.16, 10.94], [5.77, 8.55, 11.14]]}}, "density": {"method": "The volume that VASP's r²SCAN+rVV10 gave after the learned potential's quench.", "known_error": "It was about 4% under the measured density in 32 chalcogenide glasses and films.", "g_per_cm3": 4.33}, "thermal_conductivity": {"method": "Calculated by the harmonic theory of Allen and Feldman, in r²SCAN+rVV10 without spin, by our plane-wave PAW DFT code. That relaxed the cell's atoms again at its volume, to 0.003 eV/Å, and found its force constants by perturbation theory, at 300 eV and Γ. They were interpolated to 4×4×4 wavevectors. The long-ranged forces of the Born charges are left out in this cell, where the filled and empty levels at that k-point, which may be a defect's, lie within 0.5 eV, and the levels there are smeared by 0.05 eV. A mode's diffusivity sums its couplings to the others by the heat flux, and we gave that sum's delta function a Gaussian's standard deviation of 0.37 meV, which is four spacings of the lower half of the modes. The modes have Bose–Einstein statistics, and the structure is frozen at every temperature. Anharmonicity, the long free paths of sound waves, any electrons' heat and a film's interfaces are left out.", "known_error": "It usually reads low, and it failed its check on changes. For about 35 chalcogenide glasses and films at room temperature, it gave a median of about 0.75 of the measured value, and 0.6 to 1.15 for eight in ten. Most bulk selenides read about 0.7, as did Ge₂Sb₂Te₅, the best-measured film, while one laboratory's films and two Te-rich glasses mostly read high. It followed the changes among bulk Ge–Ga–Se glasses, but among like tellurides it did worse than assuming none. Other temperatures are unchecked, and many such glasses soften or crystallise below 600 K.", "at_300_k_w_per_m_k": 0.122, "along_x_y_and_z_at_300_k_w_per_m_k": [0.12, 0.107, 0.14], "by_temperature_w_per_m_k": {"100 K": 0.113, "150 K": 0.118, "200 K": 0.121, "250 K": 0.122, "300 K": 0.122, "400 K": 0.123, "500 K": 0.123, "600 K": 0.123}}, "run_times": ["r²SCAN+rVV10 relaxation, perturbation theory and Allen–Feldman sums in our DFT code (100 atoms): 838 s on 16 vCPUs (AMD EPYC)."]}